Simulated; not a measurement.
{"formula": "Tl2Cu(SeO4)2·6H2O", "space_group": "P2_1/c", "property": "surface energy and band edges", "of": {"face": "(0 1 1)", "termination": "half a plane of O, with Tl (out of TlSeO2) at 1.18 Å, SeO2 (out of TlSeO2) at 1.57 Å, OH at 2.18 Å, OH2 at 2.42 Å, half a plane of O at 2.75 Å and H at 2.98 Å beneath it as cut"}, "method": {"name": "r²SCAN on a slab", "program": "dft"}, "notes": ["The cut isn't flat, but goes round some atoms.", "The cut breaks 12.4 Tl–O (2.86 to 3.28 Å) bonds per nm², besides 8.2 H···O (1.69 to 1.75 Å) hydrogen bonds, for the two new faces together.", "The slab is bare and stoichiometric. A learned potential (PET-OMat) chose its cut and starting positions, from which r²SCAN relaxed it, with its middle held.", "The values leave out spin–orbit coupling.", "The remaining notes are on the crystal's structure and ground state.", "r²SCAN can choose the wrong magnetic order, or give one to a crystal that really has none."], "caution": "Some of these results are doubtful; see the notes after them.", "structure": {"cell": {"a": 6.3, "b": 12.478, "c": 9.357, "beta": 104.55}, "sites": [["Tl", "4e", 0.3458, 0.1502, 0.6272], ["Cu", "2a", 0, 0, 0], ["H", "4e", 0.0105, 0.1905, 0.8328], ["H", "4e", 0.0707, 0.6011, 0.785], ["H", "4e", 0.0873, 0.1211, 0.2305], ["H", "4e", 0.3137, 0.636, 0.5332], ["H", "4e", 0.3101, 0.0861, 0.1922], ["H", "4e", 0.3257, 0.5559, 0.4046], ["Se", "4e", 0.2719, 0.6364, 0.1067], ["O", "4e", 0.031, 0.6706, 0.1332], ["O", "4e", 0.0388, 0.1166, 0.8076], ["O", "4e", 0.1564, 0.1071, 0.1489], ["O", "4e", 0.2424, 0.5657, 0.955], ["O", "4e", 0.2837, 0.5613, 0.4993], ["O", "4e", 0.4078, 0.5614, 0.2462], ["O", "4e", 0.4179, 0.7451, 0.0994]], "relaxed_in": "r²SCAN", "starting_structure": "a calculated one from the Materials Project", "slab": {"atoms": 186, "thickness_A": 22.0, "surface_cell": {"a": 6.3, "b": 15.6, "gamma": 98.7}}}, "values": {"surface_energy_J_per_m2": null, "ionisation_energy_eV": null, "electron_affinity_eV": null}, "ground_state": {"method": "r²SCAN", "program": "dft", "energy_above_hull_meV_per_atom": 0, "magnetic_order": "ferromagnetic", "kind_of_order_is_decided_in_this_method": false}, "notes_on_the_results": {"notes": ["More than 3.5 Å below the face, neighbouring atoms move 0.9 Å against each other as the slab relaxes, so it may no longer be a piece of this crystal. So its figures are unreliable, and none is given as a value.", "The remaining notes are on the crystal's structure and ground state.", "The magnetic order is undecided, since the lowest states are too close to rank with confidence.", "Without a U, the gap in r²SCAN of a compound with moments on an open d shell can be several times too narrow."], "on_the_method": {"known_error": "None applies, since it gives no value."}}, "run_times": {"this_property": ["The learned potential PET-OMat, first guess at the structure, which DFT may not use (62 atoms): 13 s on 4 vCPUs (AMD EPYC).", "The learned potential PET-OMat, screening and relaxations of candidate slabs, 5 runs: from 10 s (at most 96 atoms) to 28 min (at most 200 atoms, 13 faces) on 16 vCPUs, summing to 41 min.", "r²SCAN relaxation in a fixed cell, 8 runs (spin-polarised, cell with vacuum): from 1.7 min (62 atoms, 6 k-points, 6 steps) to 17 min (186 atoms, 8 k-points, 14 steps) on 16 vCPUs (Intel Xeon), summing to 50 min.", "r²SCAN single point, 15 runs (spin-polarised): from 34 s (62 atoms, 32 k-points) to 7.0 min (186 atoms, 10 k-points, cell with vacuum) on 16 vCPUs (Intel Xeon), summing to 38 min.", "r²SCAN single point with band energies, 5 runs (spin-polarised): from 29 s (62 atoms, 12 k-points, bands at 1 k-point) to 18 min (186 atoms, 10 k-points, bands at 17 k-points, cell with vacuum) on 16 vCPUs (Intel Xeon), summing to 44 min.", "HSE06 single point (62 atoms, 12 k-points, spin-polarised): 1.8 min on 32 vCPUs (Intel Xeon).", "HSE06 single point, 2 runs (spin-polarised, cell with vacuum): 2.2 min (62 atoms, 4 k-points) and 5.3 min (124 atoms, 2 k-points) on 16 vCPUs (Intel Xeon).", "Together these used 49 vCPU-hours.", "These runs were for 4 cuts of its faces together."]}}